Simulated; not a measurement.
{"formula": "HfSnSe4", "space_group": "P2/m", "property": "Mössbauer parameters", "of": {"nucleus": "119Sn"}, "method": {"name": "r²SCAN+rVV10", "program": "dft", "known_error": "In our tests its isomer shifts missed 27 measured ones by 0.12 mm/s on average, and its splittings were typically a quarter off, and too large for tin(II)."}, "notes": ["The parameters are for atoms at rest. Velocities are for the γ ray of 23.87 keV. The splitting has the sign of eQVzz, for the excited level's tabulated quadrupole moment Q of −132 mb (Stone, IAEA, INDC(NDS)-0833, 2021).", "The isomer shift is against CaSnO₃ or SnO₂, from the density at the nucleus by a straight line that is fitted to the measured shifts of 27 sites. How well it ranks similar crystals hasn't been tested.", "Spin–orbit coupling is left out, which can move the gradients at and beside Hf and Sn. In our tests it moved some heavy elements' by next to nothing, and Bi's in Bi₂Se₃ by over half."], "values": {"sites": {"Sn": {"isomer_shift_mm_per_s": 1.43, "quadrupole_splitting_mm_per_s": -0.56, "Vzz_1e21_V_per_m2": 6.69, "asymmetry": 0.13, "Vzz_axis": "at 79° to its shortest bond (to Se)"}}}, "structure": {"cell": {"a": 6.652, "b": 3.78, "c": 6.201, "beta": 91.49}, "sites": [["Hf", "1a", 0, 0, 0], ["Sn", "1e", 0.5, 0.5, 0], ["Se", "2m", 0.3273, 0, 0.7484], ["Se", "2n", 0.1634, 0.5, 0.2532]], "relaxed_in": "r²SCAN+rVV10", "starting_structure": "a calculated one from the Alexandria database"}, "ground_state": {"method": "r²SCAN+rVV10", "program": "dft", "energy_above_hull_meV_per_atom": 56, "magnetic_order": "none"}, "notes_on_the_results": {"notes": ["By Löwdin's projections, Sn's valence shell holds 1.26 s and 2.05 p electrons, of which the p orbital along the axis of Vzz holds 0.67 electrons, and the two across it 0.69 each on average. These counts move charge from anions to cations, so they compare only between sites with like neighbours, and to about 0.03 electron. In our tests an imbalance of under 0.2 electron followed the gradient poorly. In a few test crystals an s electron was worth about +3.6 mm/s of shift, and a p electron −0.4."]}, "run_times": {"this_property": ["r²SCAN+rVV10 single point with electric field gradients, 2 runs (6 atoms): 17 s (1,176 k-points) and 31 s (2,496 k-points) on 16 vCPUs (AMD EPYC).", "r²SCAN+rVV10 single point (6 atoms, 560 k-points): 17 s on 16 vCPUs (AMD EPYC).", "Together these used 17 vCPU-minutes."]}}